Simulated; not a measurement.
{"formula": "C17H16N2", "space_group": "I4_1", "property": "effective masses", "method": {"name": "r²SCAN+rVV10 without spin–orbit coupling or phonons, as the bare bands' conductivity masses, averaged over each edge's carriers at 300 K", "program": "The DFT code and BoltzTraP2 26.3.1"}, "notes": ["A carrier's mass is the harmonic mean over directions.", "The distance to the next band is the least at one k-point, among the states within 0.1 eV of the edge.", "A density-of-states mass gives the effective density of states at 300 K, and can lie under the conductivity mass where a band isn't parabolic.", "Values are capped at 50 mₑ. A heavier mass is only rough, and the interpolation's noise can make it far too light.", "Coordinates of k are in the reciprocal axes of the conventional cell.", "The remaining notes are on the crystal's structure and ground state.", "In a crystal of molecules, the gap in r²SCAN+rVV10 was typically 35 to 45% narrower than by G₀W₀ in our tests."], "values": {"electron_mass_mₑ": 18, "electron_masses_by_direction_mₑ": {"in the ab plane": 24, "along c": 12}, "electron_density_of_states_mass_mₑ": 14, "effective_density_of_conduction_states_at_300_K_per_cm3": 1.3e+21, "conduction_bottom_at": "zone-boundary point k = (0, 0, 1)", "distance_to_the_next_conduction_band_eV": 0.0, "hole_mass_mₑ": 5.3, "hole_masses_by_direction_mₑ": {"in the ab plane": 3.6, "along c": "over 50"}, "hole_density_of_states_mass_mₑ": 8.3, "effective_density_of_valence_states_at_300_K_per_cm3": 6e+20, "valence_top_at": "zone-boundary point k = (0, 0, 1)", "distance_to_the_next_valence_band_eV": 0.0}, "structure": {"cell": {"a": 10.194, "c": 13.411}, "sites": [["C", "4a", 0, 0, 0], ["C", "8b", 0.0052, 0.6595, 0.4913], ["C", "8b", 0.0054, 0.1712, 0.6536], ["C", "8b", 0.0059, 0.5731, 0.404], ["C", "8b", 0.0119, 0.1235, 0.936], ["C", "8b", 0.08, 0.8547, 0.575], ["C", "8b", 0.0807, 0.366, 0.5703], ["C", "8b", 0.0853, 0.7707, 0.4938], ["C", "8b", 0.0863, 0.2808, 0.651], ["H", "8b", 0.009, 0.1056, 0.7171], ["H", "8b", 0.0195, 0.21, 0.9837], ["H", "8b", 0.075, 0.8665, 0.8893], ["H", "8b", 0.0503, 0.1462, 0.3173], ["H", "8b", 0.0997, 0.1181, 0.8896], ["H", "8b", 0.0585, 0.6412, 0.8264], ["H", "8b", 0.151, 0.7903, 0.432], ["H", "8b", 0.1539, 0.3007, 0.7117], ["N", "8b", 0.0109, 0.6154, 0.3137]], "relaxed_in": "r²SCAN+rVV10", "starting_structure": "a measured one from the Crystallography Open Database"}, "ground_state": {"method": "r²SCAN+rVV10", "program": "dft", "energy_above_hull_meV_per_atom": 173, "magnetic_order": "none"}, "notes_on_the_results": {"notes": ["Holes, whose edge lies at the zone-boundary point k = (0, 0, 1): 3.61 mₑ in the ab plane and over 58 along c, with a harmonic mean of 5.26. Their density-of-states mass, with all bands and valleys, is 8.29 mₑ. At the edge's own wavevector, the next band lies 0.12 eV lower. Among the states within 0.1 eV of the edge, that vertical distance falls to zero.", "The remaining notes are on the crystal's structure and ground state.", "Its volume ends 11% smaller than in the measured structure from which it began. The calculation leaves out thermal and zero-point expansion."], "on_the_method": {"known_error": "We have no test on crystals of molecules or on bands as narrow as its electrons' and holes', whose masses depend strongly on the functional, and whose real carriers often hop as small polarons."}}, "run_times": {"this_property": ["r²SCAN+rVV10 single point with band energies, 6 runs (70 atoms, 16 k-points): from 11 s (bands at 1 k-point) to 4.2 min (bands at 320 k-points) on 16 vCPUs, summing to 13 min.", "BoltzTraP2, band interpolation and Boltzmann transport (70 atoms, 9 bands, 291 irreducible k-points): 5 s on 4 vCPUs (AMD EPYC).", "Together these used 3.3 vCPU-hours."]}}